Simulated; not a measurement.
{"guest": "P", "face": "NiAl(110)", "about": "P on the face and between the atoms under it. That bears on whether it gathers at the face of a growing film of NiAl, or is buried in it. The face was cut from the crystal with a = 2.88 Å, with Al and Ni outermost.", "coverage": "1 P atom in the cell, or 1.4 on each nm²", "method": "Plane-wave PAW DFT in VASP 6.6.1, with its usual datasets at 450 eV. rev-vdW-DF2 made the structures, from the proposals of the learned potential PET-MAD. RPBE, BEEF-vdW and r²SCAN+rVV10 are single points on those, with all lengths scaled to each one's own lattice. The face is an ideal one, in a small cell with no other defect, and energies are electronic unless they say otherwise. The slab is Al36Ni36, 10.3 Å thick with its lowest 24 atoms held, in a cell of 0.70 nm² by 23.7 Å. Its k-mesh is 3×3 for structures and 4×4 shifted for energies, which are extrapolated from a Gaussian smearing of 0.2 eV, and have a dipole correction. The slab's runs have no spin, and each state was tested for a magnet from one start in rev-vdW-DF2. Against rev-vdW-DF2's, lengths are +1.3% in RPBE, +0.7% in BEEF-vdW, -0.7% in r²SCAN+rVV10. A depth is measured from the surface that a ball of radius 4 Å traces as it rolls over the film's nuclei. An atom is on the face where that is negative, shallow down to 2.15 Å, and deep from there to 4.3 Å.", "search": "PET-MAD relaxed 111 starts of the atom, on the face and under it, and found 6 minima that leave the other atoms on their sites. DFT relaxed the lowest few of each zone, and also started in up to three shallow holes where PET-MAD has no minimum. A zone's state is the lowest that ended there. Any structure in which whole planes of the film had slid was set aside, even if lower, since these values are for the unfaulted film. PET-MAD then tried 91 bands between near minima, and 48 pushes of the atom. A top is the highest saddle that DFT converged on the lowest route that was found between two states, and was followed down on both sides. A route may begin at any site on the face whose depth is less than −0.8 Å, since moves along the face are taken to be easier. A lower state or route may exist, and a hop this near the face needn't have the bulk's barrier. Last, as a test, each buried state with a film atom over 0.6 Å off its clean site was shaken at random, by about 0.08 Å an atom, and relaxed again. One such shake can miss an unstable state.", "known_errors": ["Our check against measurements, mostly quoted ones, had only lone atoms in pure metals, with no halogen and only two on a lattice site. It added the interstitials' zero-point energies. For the deepest H's energy against the enthalpy of solution in the bulk, in 14 cases (H), rev-vdW-DF2 was off by a mean 0.11 eV (24% of their mean size), and by 21% in the changes between them, which met our mark. The first figure is 42% in RPBE, 52% in BEEF-vdW and 23% in r²SCAN+rVV10. For the face's state against the deepest, beside the enthalpy of segregation, in 15 cases (C, S, Si and H), rev-vdW-DF2 was off by a mean 0.29 eV (23% of their mean size), and by 56% in the changes between them, which missed our mark. The first figure is 25% in RPBE, 25% in BEEF-vdW and 30% in r²SCAN+rVV10. Those on a lattice site were off by 0.70 eV (50%) and 0.75 eV (79%), against measurements that we had marked beforehand as weak.", "For the barriers against measured ones, most of which are of diffusion in the bulk and were set beside the inner hop's, in 15 cases (C, H, N and O), rev-vdW-DF2 was off by a mean 0.24 eV (18% of their mean size), and by 34% in the changes between them, which missed our mark. The first figure is 17% in RPBE, 19% in BEEF-vdW and 19% in r²SCAN+rVV10.", "In random samples, the differences between a case's states and tops moved by a mean 0.01 eV (1% of their mean size) and at most 0.10 eV, in 174 cases, with two more k-points each way in rev-vdW-DF2. Lone atoms' formation energies then moved by a mean 0.01 eV (1% of their mean size) and at most 0.14 eV, in 171 cases. The Bader charges' grid wasn't tested.", "Our DFT code, a second code with its own datasets, differed on the energies between states and tops by a mean 0.02 eV (1% of their mean size) and at most 0.14 eV, in 122 cases, and in r²SCAN+rVV10 by a mean 0.02 eV (1% of their mean size) and at most 0.15 eV, in 122 cases. It didn't repeat the formation energies.", "On lattice sites, a larger slab moved those differences in rev-vdW-DF2 by a mean 0.11 eV (13% of their mean size) and at most 0.53 eV, in 18 cases, and the formation energies by a mean 0.09 eV (5% of their mean size) and at most 0.59 eV, in 20 cases.", "Between the atoms, a larger slab moved those differences in rev-vdW-DF2 by a mean 0.08 eV (4% of their mean size) and at most 0.37 eV, in 9 cases, and the formation energies by a mean 0.05 eV (4% of their mean size) and at most 0.20 eV, in 9 cases.", "With three times the starts, on the same potential, 1 of 119 states and 1 of 15 tops were new or over 0.05 eV lower."], "barriers": {"from the face to the deep state": "None is given, as the deep state fell when shaken."}, "doubts": ["Some of these results are doubtful; see the notes after them."], "notes_on_the_results": {"doubts": ["The deep state has one of the film's atoms 1.5 Å off its site, so its energy includes that rearrangement.", "The deep state isn't the lowest that was found. A structure with one of the film's atoms moved by over 1.5 Å lies 0.61 eV lower, in rev-vdW-DF2 on the structures' mesh, and such structures weren't sought for themselves."]}, "run_times": ["rev-vdW-DF2 single points on a crystal at several volumes in VASP (2 atoms): 381 s on 16 vCPUs (AMD EPYC).", "RPBE single points on a crystal at several volumes in VASP (2 atoms): 28 s on 16 vCPUs (AMD EPYC).", "BEEF-vdW single points on a crystal at several volumes in VASP (2 atoms): 385 s on 16 vCPUs (AMD EPYC).", "r²SCAN+rVV10 single points on a crystal at several volumes in VASP (2 atoms): 86 s on 16 vCPUs (AMD EPYC).", "a search with the learned potential PET-MAD, 6 runs (72 to 73 atoms): 32 to 10,718 s each on 16 vCPUs (AMD EPYC, Intel Xeon).", "rev-vdW-DF2 relaxation of a slab in VASP, with the learned potential PET-MAD choosing the steps, 13 runs (72 to 73 atoms): 509 to 3,296 s each on 16 vCPUs (AMD EPYC, Intel Xeon).", "rev-vdW-DF2 single point on a slab in VASP, with Bader's charges by critic2, 4 runs (72 to 73 atoms): 453 to 737 s each on 16 vCPUs (AMD EPYC, Intel Xeon).", "RPBE, BEEF-vdW and r²SCAN+rVV10 single points on a slab in VASP, 4 runs (72 to 73 atoms): 2,386 to 3,494 s each on 16 vCPUs (AMD EPYC).", "rev-vdW-DF2 test for spin in VASP (72 atoms): 1,270 s on 16 vCPUs (AMD EPYC).", "rev-vdW-DF2 test for spin, force constants of a guest, and single point without it in VASP, 3 runs (73 atoms): 1,932 to 2,777 s each on 16 vCPUs (AMD EPYC).", "rev-vdW-DF2 search for a saddle in VASP, with the learned potential PET-MAD choosing the steps, 6 runs (73 atoms): 1,322 to 2,575 s each on 16 vCPUs (AMD EPYC, Intel Xeon).", "rev-vdW-DF2 relaxations from a saddle's two sides in VASP, with the learned potential PET-MAD choosing the steps, 3 runs (73 atoms): 4,395 to 6,186 s each on 16 vCPUs (AMD EPYC).", "rev-vdW-DF2 band between two minima in VASP, with the learned potential PET-MAD choosing the steps, 2 runs (73 atoms): 2,030 to 7,795 s each on 32 vCPUs (AMD EPYC, Intel Xeon).", "rev-vdW-DF2 relaxation of a molecule, and its single points in four functionals, in VASP, 2 runs (2 to 4 atoms): 132 to 197 s each on 16 vCPUs (AMD EPYC)."]}